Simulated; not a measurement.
{"formula": "La2Ni2InAl", "space_group": "Cm", "property": "electric field gradients and quadrupole couplings", "method": {"name": "r²SCAN", "program": "our DFT code", "known_error": "In our tests on 74 crystals, 83 quadrupole couplings of various elements lay typically 10% from the measured ones, and within 25% four times in five, though small ones can be far off."}, "notes": ["The gradients are for atoms at rest. Vzz is the tensor's principal value of largest size. A coupling is the size of eQVzz/h, for the isotope's tabulated quadrupole moment Q (Stone, IAEA, INDC(NDS)-0833, 2021). A site's number counts its element's sites in the structure's order.", "Spin–orbit coupling is left out, which can move the gradients at and beside In. In our tests it moved some heavy elements' by next to nothing, and Bi's in Bi₂Se₃ by over half."], "caution": "Some of these results are doubtful; see the notes after them.", "structure": {"cell": {"a": 11.682, "b": 4.44, "c": 5.161, "beta": 101.43}, "sites": [["La", "2a", 0, 0, 0], ["La", "2a", 0.252, 0, 0.6372], ["Ni", "2a", 0.3127, 0, 0.1738], ["Ni", "2a", 0.9047, 0, 0.4284], ["In", "2a", 0.5308, 0, 0.5015], ["Al", "2a", 0.715, 0, 0.1332]], "relaxed_in": "r²SCAN", "starting_structure": "a calculated one from the Open Quantum Materials Database"}, "values": {"sites": {"La1": {"Vzz_1e21_V_per_m2": -3.98, "asymmetry": 0.84, "isotope": "139La", "quadrupole_coupling_size_MHz": 19.8, "highest_NQR_line_MHz": 3.92}, "La2": {"Vzz_1e21_V_per_m2": 6.22, "asymmetry": 0.91, "isotope": "139La", "quadrupole_coupling_size_MHz": 31.0, "highest_NQR_line_MHz": 6.05}, "Ni1": {"Vzz_1e21_V_per_m2": 12.0, "asymmetry": 0.24, "isotope": "61Ni", "quadrupole_coupling_size_MHz": 46.9, "highest_NQR_line_MHz": 23.7}, "Ni2": {"Vzz_1e21_V_per_m2": 8.9, "asymmetry": 0.31, "isotope": "61Ni", "quadrupole_coupling_size_MHz": 34.9, "highest_NQR_line_MHz": 17.7}, "In": {"Vzz_1e21_V_per_m2": -7.88, "asymmetry": 0.58, "isotope": "115In", "quadrupole_coupling_size_MHz": 147, "highest_NQR_line_MHz": 23.8}, "Al": {"Vzz_1e21_V_per_m2": 2.53, "asymmetry": 0.74, "Vzz_axis": "at 75° to its shortest bond (to Ni)", "isotope": "27Al", "quadrupole_coupling_size_MHz": 8.98, "highest_NQR_line_MHz": 2.48}}}, "ground_state": {"method": "r²SCAN", "program": "our DFT code", "energy_above_hull_meV_per_atom": 17, "magnetic_order": "none"}, "notes_on_the_results": {"notes": ["By Löwdin's projections, Al's p orbital along the axis of Vzz holds 0.70 electrons, and the two across it 0.83 each on average. These counts move charge from anions to cations, so they compare only between sites with like neighbours, and to about 0.03 electron. In our tests an imbalance of under 0.2 electron followed the gradient poorly.", "The gradient at Ni1 and Ni2 is less sure than the known error says. In our repeats of gradients over 0.3 × 10²¹ V/m² that passed our other checks, our DFT code's and VASP's sizes differed by over a quarter at 17 of 48 sites of Ni and 12 of 44 of Ir, against 4% of all others.", "At La1, La2, Ni1, Ni2 and In, a coarser mesh of k-points may change the gradient by up to a quarter, or by 0.04 × 10²¹ V/m² where it is small.", "Where the asymmetry is near 1, Vzz's sign and axis say little."]}, "run_times": {"this_property": ["Our DFT code, r²SCAN single point with electric field gradients, 2 runs (6 atoms): 34 s (1,536 k-points) and 65 s (3,120 k-points) on 16 vCPUs (AMD EPYC).", "Our DFT code, r²SCAN single point (6 atoms, 720 k-points): 58 s on 4 vCPUs (AMD EPYC).", "Together these used 30 vCPU-minutes."]}}